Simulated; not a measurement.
{"formula": "Cs6Au2Br3Cl", "space_group": "C2/m", "property": "effective masses", "method": {"name": "r²SCAN+rVV10 without spin–orbit coupling or phonons, as the bare bands' conductivity masses, averaged over each edge's carriers at 300 K", "program": "The DFT code and BoltzTraP2 26.3.1", "known_error": "We have no test on bands as narrow as its holes', whose masses depend strongly on the functional, and whose real carriers often hop as small polarons, while in our tests the electrons' masses of 12 semiconductors were 8% off HSE06's."}, "notes": ["A carrier's mass is the harmonic mean over directions.", "The distance to the next band is the least at one k-point, among the states within 0.1 eV of the edge.", "Spin–orbit coupling on its heavy atoms can change the masses markedly.", "Values are capped at 50 mₑ. A heavier mass is only rough, and the interpolation's noise can make it far too light.", "Coordinates of k are in the reciprocal axes of the conventional cell.", "The remaining notes are on the crystal's structure and ground state.", "In our tests on compounds of Rh, Ir, Pd, Pt or Au with oxygen or a halogen, the gap in r²SCAN+rVV10 was typically 30 to 50% narrower than HSE06's, which may itself be too wide."], "values": {"electron_mass_mₑ": 0.65, "electron_masses_by_direction_mₑ": {"along b": 0.54, "normal to the ab plane": 0.61, "along a": 0.88}, "electron_density_of_states_mass_mₑ": 0.63, "effective_density_of_conduction_states_at_300_K_per_cm3": 1.2e+19, "conduction_bottom_at": "zone-boundary point k = (1, 0, −0.5)", "distance_to_the_next_conduction_band_eV": 0.08, "hole_mass_mₑ": 7.1, "hole_masses_by_direction_mₑ": {"along b": 3.0, "at 2° from c": 14, "at 2° from the normal to the bc plane": "over 50"}, "hole_density_of_states_mass_mₑ": 9.5, "effective_density_of_valence_states_at_300_K_per_cm3": 7.3e+20, "valence_top_at": "zone-boundary point k = (0.5, 0.5, −0.5)", "distance_to_the_next_valence_band_eV": 0.0}, "structure": {"cell": {"a": 22.041, "b": 5.038, "c": 10.136, "beta": 103.49}, "sites": [["Cs", "4i", 0.1632, 0, 0.5842], ["Cs", "4i", 0.1668, 0, 0.0851], ["Cs", "4i", 0.4999, 0, 0.7411], ["Au", "4i", 0.3335, 0, 0.1648], ["Br", "2a", 0, 0, 0], ["Br", "4i", 0.332, 0, 0.6636], ["Cl", "2c", 0, 0, 0.5]], "relaxed_in": "r²SCAN+rVV10", "starting_structure": "a calculated one from the Alexandria database"}, "ground_state": {"method": "r²SCAN+rVV10", "program": "dft", "energy_above_hull_meV_per_atom": 67, "magnetic_order": "none"}, "notes_on_the_results": {"notes": ["Holes, whose edge lies at the zone-boundary point k = (0.5, 0.5, −0.5): 2.99 mₑ along b, 13.5 at 2° from c and 83 at 2° from the normal to the bc plane, with a harmonic mean of 7.14. Their density-of-states mass, with all bands and valleys, is 9.50 mₑ. At the edge's own wavevector, the next band lies 0.03 eV lower. Among the states within 0.1 eV of the edge, that vertical distance falls to zero."]}, "run_times": {"this_property": ["r²SCAN+rVV10 single point with band energies, 6 runs (12 atoms, 25 k-points): from 10 s (bands at 14 k-points) to 73 s (bands at 320 k-points) on 16 vCPUs (Intel Xeon), summing to 3.8 min.", "r²SCAN+rVV10 single point with band energies (12 atoms, 25 k-points, bands at 1 k-point): 6 s on 4 vCPUs (AMD EPYC).", "BoltzTraP2, band interpolation and Boltzmann transport (12 atoms, 4 bands, 488 irreducible k-points): 9 s on 4 vCPUs (AMD EPYC).", "Together these used 61 vCPU-minutes."]}}